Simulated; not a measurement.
{"formula": "Li2V6O13", "space_group": "C2/m", "property": "band gap", "method": {"name": "HSE06, without phonons or spin–orbit coupling", "program": "dft", "known_error": "In our tests HSE06 and r²SCAN disagreed on which magnets are half-metals, as on Co₂MnSi and Co₂FeSi, and we have no test of one spin's gap against measurement."}, "notes": ["Those differ slightly, which adds to the error of any difference between the runs, and can by itself fail a check.", "HSE06 exaggerates a metal's splitting of the spins, and can make a half-metal of one that really has no such gap, or no moments.", "The calculation keeps the crystal's symmetry, so it could miss a gap that needs orbitals or charges to order, or atoms to pair.", "The remaining notes are on the crystal's structure and ground state.", "r²SCAN+U can choose the wrong magnetic order, or give one to a crystal that really has none.", "A U can give moments to a compound with one d electron that really has none, as it does the metal SrVO₃, and VO₂, whose ions really pair."], "caution": "The crystal's structure or ground state is in some doubt; see the notes after the results.", "structure": {"cell": {"a": 11.85, "b": 3.642, "c": 10.996, "beta": 100.36}, "sites": [["Li", "4i", 0.4048, 0, 0.857], ["V", "4i", 0.0921, 0, 0.6063], ["V", "4i", 0.1445, 0, 0.9514], ["V", "4i", 0.2047, 0, 0.3609], ["O", "2a", 0, 0, 0], ["O", "4i", 0.0689, 0, 0.4285], ["O", "4i", 0.1115, 0, 0.8005], ["O", "4i", 0.1541, 0, 0.2114], ["O", "4i", 0.261, 0, 0.5963], ["O", "4i", 0.3186, 0, 0.9929], ["O", "4i", 0.3751, 0, 0.3739]], "relaxed_in": "r²SCAN+U (U = 1 eV on V)", "starting_structure": "a measured one from the Crystallography Open Database"}, "values": {"band_gap_eV": 0.0, "gap_of_one_spin_eV": 4.15, "sizes_of_the_largest_moments_within_atomic_spheres_μB": {"V": 0.95}}, "ground_state": {"method": "r²SCAN+U", "program": "dft", "energy_above_hull_meV_per_atom": 53, "band_gap_eV": 0.0, "magnetic_order": "ferromagnetic", "kind_of_order_is_decided_in_this_method": false}, "notes_on_the_results": {"notes": ["It is a half-metal in HSE06: the minority spin has a gap of 4.15 eV, with the Fermi level about 2.7 eV above the gap's lower edge.", "In r²SCAN+U it is a half-metal too.", "The remaining notes are on the crystal's structure and ground state.", "The magnetic order is undecided, since the lowest states are too close to rank with confidence.", "The crystal comes out as a metal with its U, which suits insulators: a U favours moments, and an order of charges or orbitals that would open a gap can be missed."]}, "run_times": {"this_property": ["HSE06 single point with band energies, with its SCF unconverged, 2 runs (21 atoms, 96 k-points, bands at 7 k-points, spin-polarised): 4.0 to 4.8 min each on 16 vCPUs (AMD EPYC).", "PBEsol+U single point (21 atoms, 15 k-points, spin-polarised): 9 s on 4 vCPUs (AMD EPYC).", "PBEsol+U search for the lowest filling of the orbitals (21 atoms, 15 k-points, spin-polarised, light settings): 90 s on 4 vCPUs (AMD EPYC).", "PBEsol+U single point (21 atoms, 15 k-points, spin-polarised): 14 s on 4 vCPUs (AMD EPYC).", "HSE06 single point with band energies (21 atoms, 96 k-points, bands at 7 k-points, spin-polarised): 3.2 h on 32 vCPUs (AMD EPYC).", "Together these used 106 vCPU-hours."]}}